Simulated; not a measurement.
{"what": "Modifying a surface, as before an etch: added HF, on fluorinated monoclinic ZrO₂(001), with 7.5 bridging F per nm²", "coverage": "4 HF molecules in the cell, which is 3.7 per nm², or 1 for each (1×1) cell of the unreconstructed face", "series": "The coverage changes, through 1, 2, 4, 6 and 8 in the cell.", "method": "Plane-wave PAW DFT in our DFT code, with a smooth cutoff centred on 570 eV, a Γ-centred 2×2 mesh, a dipole correction, and Gaussian smearing of 0.02 eV, extrapolated to zero. Slabs and gases were relaxed in r²SCAN+rVV10. RPBE, rev-vdW-DF2 and HSE06 are single points on the r²SCAN+rVV10 structures and lattice, and of those only rev-vdW-DF2 has dispersion. The cell keeps the untreated lattice, so a modified layer can be strained. Energies have no zero-point, thermal or spin–orbit terms, and none is a barrier. Each slab's energy had a search for lower electronic states, spin-polarised ones included (a lighter one in HSE06). Each gas is the lowest of a few shapes, in each functional's own lowest spin, which needn't be the measured ground state.", "starting_surface": "Zr₃₂F₁₆O₅₆, over 107.3 Å². The slab was cut from the bulk crystal, with 4 trilayers, of which the lowest is held. Water was split on it, at places that were sought with the learned potential PET-MAD and ranked in r²SCAN+rVV10, and each OH was then replaced by F. Its back has the same ending, which is held too.", "search": "Basin hopping with short anneals, on the learned potentials PET-MAD-XS and PET-MAD-S (1.6), which have no spin, tried 10,368 structures, with the added atoms on the surface, in its bonds and beneath it. The lowest structures at a lower coverage (repeated at other sites) were also tried here, first on a learned potential. The surface's own atoms could move, but none was added or lost. A structure didn't count if a molecule had come off (but for a hydride that hydrogen bonds hold), if two like added atoms had bonded, if one lay among the held atoms, or if it stood over 6 Å above the starting top. DFT calculated 17 of them and relaxed 10, with PET-MAD-S choosing the optimiser's steps. The lowest in this cell needn't be the real surface's form, nor one that it can reach.", "known_errors": "This surface's values haven't been checked against measurements. On elemental metals, r²SCAN+rVV10 overbound 14 measured adatoms by a mean 12% of their bonds (0.41 eV), and RPBE erred by 5%. Against nine measured enthalpies of reactions among main-group gases, the bare electronic energies were off by a mean 2% (0.16 eV) in r²SCAN+rVV10, 8% in RPBE, 5% in rev-vdW-DF2 and 2% in HSE06. Against four of tungsten's fluorides, which also lack spin–orbit coupling, r²SCAN+rVV10 overbound by a mean 7% (0.9 eV). Removal energies haven't been checked against measurements, and aren't etch rates. They can jump by several eV between coverages, with how well the hole heals. Of about 1,600 whose remaining atoms another calculation also reached, a fifth were over 10% lower with the rest in its lowest known form. RPBE's removal energies can be far below the others'. In one test each on Si, TiN and HfO₂, relaxing the slabs in RPBE at its own volume raised them by 1, 5 and 19% (up to 0.65 eV), which closed under a fifth of that difference. A second search, twice as hard and from another seed, ended over 0.05 eV a cell above or below the first in 3 of 78 plain overlayers, and in 33 of 76 rebuilt layers. Those 33 differed by a median 3% of the mean reaction energy (0.04 eV), and four by over 10%. On the same structures and one k-point, VASP differed from our DFT code by a mean 0.7% in both 173 reaction energies (0.01 eV) and 100 removal energies (0.03 eV).", "lowest_structure_in_r²SCAN+rVV10": "The added atoms lie on the surface, and break none of its back bonds. Still whole: 0 of the 4 HF.", "reaction_energies_eV (negative is downhill)": [{"reaction": "HF(g) → HF(surface, split or whole)", "mean_from_the_starting_surface": {"r²SCAN+rVV10": -1.58, "RPBE": -0.89, "rev-vdW-DF2": -1.36, "HSE06": -1.31}, "methods_on_its_sign": "they agree", "mean_from_2_to_4_in_the_cell": {"r²SCAN+rVV10": -1.54, "RPBE": -0.88, "rev-vdW-DF2": -1.32, "HSE06": -1.29}}], "taking_off_an_atom": {"about": "The energy to take one atom of the surface into the gas, alone or with ligands from within 5 Å. PET-MAD-S ranked up to 12 unlike atoms that have enough within that reach, mostly with only their own and the nearest others, and DFT relaxed what the easiest of those left behind. That had no further search, so each value is an upper bound on its reaction's energy in this cell. A lone atom was taken from a modified site. Bonds and moves are net changes, since a like atom can drop into the hole. Only these products were tried.", "from_this_surface": [{"leaves_as": "ZrF₄(g)", "its_unpaired_electrons_in_r²SCAN+rVV10": 0, "energy_eV": {"r²SCAN+rVV10": 5.25, "RPBE": 2.19, "rev-vdW-DF2": 4.37, "HSE06": 3.97}, "methods_on_the_sign": "they agree", "bonds_cut": {"Zr–O": 4, "Zr–F": 3}, "its_ligands": "It had 3 of its 4 ligands, and took 1 from other atoms.", "atoms_tried": 2, "largest_move_of_the_rest_Å": 1.54}, {"leaves_as": "H₂O(g)", "its_unpaired_electrons_in_r²SCAN+rVV10": 0, "energy_eV": {"r²SCAN+rVV10": 2.2, "RPBE": 1.23, "rev-vdW-DF2": 1.96, "HSE06": 1.94}, "methods_on_the_sign": "they agree", "bonds_cut": {"Zr–O": 3, "O–H": 2}, "net_bonds_gained_by_the_rest": {"Zr–F": 2}, "its_ligands": "It had none of its 2 ligands, and took 2 from other atoms.", "atoms_tried": 2, "largest_move_of_the_rest_Å": 2.76}]}, "the_modified_layer": {"about": "All in r²SCAN+rVV10, as means over each group. For the surface's own atoms, two numbers are the values before and after the modification. Bonds are judged by distance. A back bond joins two of the starting surface's atoms, other than H and terminal groups, and counts as broken once it's 25% longer or another atom has gone into it. ICOHP (more negative for a stronger covalent bond, and not a bond energy) and the bond order ICOBI come from our DFT code's own, still provisional projection, and compare only between bonds of the same elements. Bader's charges are left out where their basins are in doubt. Löwdin's depend on the projection, and show only trends.", "added_atoms": [{"atoms": "4 F, bonded to 1 Zr", "height_over_those_Å": 1.75, "Bader_charge_e": -0.7, "Löwdin_charge_e": -0.46, "F–Zr": {"length_Å": 1.931, "ICOHP_eV": -6.39, "ICOBI": 0.8}}, {"atoms": "4 H, bonded to 1 O", "height_over_those_Å": 0.95, "Bader_charge_e": 0.63, "Löwdin_charge_e": 0.44, "H–O": {"length_Å": 0.965, "ICOHP_eV": -9.24, "ICOBI": 0.77}}], "lowest_and_highest_added_atom_over_the_starting_top_Å": [0.71, 0.77], "mean_distance_to_the_nearest_like_added_atom_Å": {"F": 5.13, "H": 5.12}, "the_surface's_atoms": [{"atoms": "4 O, bonded to 1 H of the added atoms", "rise_Å": -0.02, "Bader_charge_e": [-1.19, -1.26], "change_of_Löwdin_charge_e": -0.06, "back_bonds_an_atom": {"before": 2.0, "kept": 2.0}, "kept_back_bonds": {"to": "Zr", "length_Å": [1.951, 2.101], "ICOHP_eV": [-6.77, -4.42], "ICOBI": [0.981, 0.556]}}, {"atoms": "4 Zr, bonded to 1 F of the added atoms", "rise_Å": 0.17, "Bader_charge_e": [2.69, 2.77], "change_of_Löwdin_charge_e": 0.07, "back_bonds_an_atom": {"before": 6.0, "kept": 6.0}, "kept_back_bonds": {"to": "F, O", "length_Å": [2.087, 2.168], "ICOHP_eV": [-4.61, -3.76], "ICOBI": [0.594, 0.46]}}], "broken_back_bonds_in_the_cell": 0}, "levels_eV": {"about": "The edges are the highest filled and lowest empty levels on the mesh, from the vacuum over the top face. The whole slab's are often states of its untreated back, so the upper half's take only levels with a third or more of their weight above about the starting slab's middle, and can jump by 1 eV or more as a level crosses that share. They are a thin slab's, which may be surface states, and aren't the bulk's ionisation energy or electron affinity.", "edges": {"r²SCAN+rVV10": {"before": {"whole_slab": [-8.14, -3.7], "upper_half": [-8.15, -3.7]}, "after": {"whole_slab": [-8.21, -3.82], "upper_half": [-8.44, -3.82]}}, "HSE06": {"before": {"whole_slab": [-8.92, -3.36], "upper_half": [-8.93, -3.36]}, "after": {"whole_slab": [-9.04, -3.53], "upper_half": [-9.27, -3.53]}}}, "rise_of_the_vacuum_level_over_the_held_atoms'_potential": {"r²SCAN+rVV10": 0.07, "RPBE": 0.08, "rev-vdW-DF2": 0.03, "HSE06": 0.12}}, "other_structures": {"others_that_r²SCAN+rVV10_relaxed_to_within_0.01_to_0.2_eV_a_cell": 1, "some_with_other_sites_or_bonds (which needn't be the next lowest)": [{"r²SCAN+rVV10_energy_above_this_one_eV_a_cell": 0.11, "added_atoms": "4 H bonded to 1 O; 3 F bonded to 1 Zr; 1 F bonded to 2 Zr. Broken bonds of the surface's own: 2. New ones: 1."}]}, "structure": {"about": "Relaxed in r²SCAN+rVV10, in Cartesian Å, and without its 64 deepest atoms.", "cell": [[10.255, 0.0, 0.0], [0.0, 10.464, 0.0], [0.0, 0.0, 30.0]], "added": ["F 4.53 0.72 13.24", "F 9.66 0.72 13.24", "F 9.67 5.96 13.24", "F 4.54 5.96 13.24", "H 7.15 1.22 13.19", "H 2.01 1.20 13.18", "H 2.00 6.43 13.18", "H 7.12 6.43 13.18"], "others": ["F 7.90 3.80 12.41", "F 2.77 3.80 12.41", "F 2.77 9.03 12.41", "F 7.90 9.03 12.41", "O 7.30 1.21 12.23", "O 2.17 1.21 12.23", "O 2.17 6.44 12.23", "O 7.29 6.44 12.23", "F 0.30 4.09 11.72", "F 5.43 4.10 11.72", "F 5.43 9.33 11.72", "F 0.30 9.33 11.72", "Zr 9.00 5.47 11.50", "Zr 3.87 0.24 11.50", "Zr 3.87 5.47 11.50", "Zr 9.00 0.24 11.50", "Zr 6.81 2.79 10.92", "Zr 1.68 2.79 10.92", "Zr 6.81 8.02 10.92", "Zr 1.68 8.02 10.92", "O 5.09 1.62 10.62", "O 10.21 6.86 10.62", "O 5.09 6.86 10.62", "O 10.22 1.62 10.62", "O 8.34 3.98 9.96", "O 3.22 3.98 9.96", "O 3.22 9.21 9.96", "O 8.34 9.21 9.96", "O 7.85 1.31 9.75", "O 2.73 1.31 9.75", "O 7.85 6.54 9.75", "O 2.73 6.54 9.75", "O 0.85 3.57 9.13", "O 5.97 3.57 9.13", "O 5.97 8.81 9.13", "O 0.85 8.81 9.13", "Zr 9.44 2.39 8.76", "Zr 4.31 2.39 8.76", "Zr 4.31 7.62 8.76", "Zr 9.44 7.62 8.76"]}, "run_times": ["r²SCAN+rVV10 relaxation of the starting surface in our DFT code, with other functionals' single points (104 atoms): 1,384 s on 16 vCPUs (Intel Xeon).", "r²SCAN+rVV10 relaxations of a gas in our DFT code, with other functionals' single points, 3 runs (2 to 5 atoms): 324 to 1,851 s each on 8 vCPUs (AMD EPYC, Intel Xeon).", "relaxations with the treatment undone, on the learned potential PET-MAD-S (1.6): 86 s on 16 vCPUs (Intel Xeon).", "HSE06 single points in our DFT code, from r²SCAN+rVV10's states (104 atoms): 1,161 s on 32 vCPUs (AMD EPYC 9755).", "basin hopping on the learned potentials PET-MAD-XS and PET-MAD-S (1.6), 2 runs (112 atoms): 1,915 to 1,989 s each on 16 vCPUs (AMD EPYC).", "r²SCAN+rVV10 relaxations of a coverage's candidates in our DFT code, with other functionals' single points, 2 runs (112 atoms): 835 to 4,280 s each on 16 vCPUs (Intel Xeon, Intel Xeon 6975P-C).", "relaxations with a learned potential, and not DFT (112 atoms): 1 s on one shared H100.", "r²SCAN+rVV10 relaxations of the surfaces that products leave behind, in our DFT code, with other functionals' single points (107 atoms): 2,020 s on 16 vCPUs (Intel Xeon).", "HSE06 single points in our DFT code, from r²SCAN+rVV10's states (112 atoms): 100 s on one H100."]}